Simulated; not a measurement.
{"formula": "CsTlI4", "space_group": "P2_1/c", "property": "phonon spectrum", "method": {"name": "harmonic phonons by finite displacements in r²SCAN+rVV10", "program": "The DFT code for the forces and phonopy 4.13 for the interpolation, with our own scripts for the force constants and sums", "known_error": "In our tests of r²SCAN on insulators without moments, the highest optical frequency at Γ, without any longitudinal shift, was typically 1.3% from the measured one (91 crystals) and the entropy at 298 K 1.2% (62), with nine in ten within about 6 and 4%, but one soft polar mode was 30% too low."}, "notes": ["The force constants are from frozen waves at 8 distinct wavevectors, on a superlattice that is at least 14 Å across.", "The LO–TO splitting is from Born charges and ε∞ found by perturbation theory with r²SCAN.", "The sums over the modes are given whether or not the crystal survives to each temperature, and leave out anharmonicity and thermal expansion.", "An instability between the calculated wavevectors could be missed, as could a weak one to a uniform strain.", "The Debye temperature is that of a Debye spectrum with the same mean frequency, and can lie far from the usual one, which rests on the sound waves.", "The dispersion's lines are in the reciprocal axes of the conventional cell, and run from Γ up to the wave that doubles the primitive cell. A point with * is interpolated, which is least sure for the lowest branches, and can make a real mode imaginary. At ζ = 0 the longitudinal modes have their shift for that direction.", "Wavevectors q are in the reciprocal axes of the conventional cell.", "The vibrations are calculated without spin–orbit coupling, which can shift them with such heavy atoms.", "The remaining notes are on the crystal's structure and ground state.", "The gap of a halide in r²SCAN+rVV10 is typically 25 to 35% too narrow, by our tests.", "With spin–orbit coupling a gap in r²SCAN+rVV10 is usually too narrow, so it needn't be nearer the real one than the gap without."], "caution": "Some of these results are doubtful; see the notes after them.", "values": {"has_imaginary_modes": null, "highest_frequency_cm-1": 163, "optical_frequencies_at_gamma_cm-1": [4, 14, 14, 17, 18, 20, 20, 23, 24, 26, 28, 29, 29, 30, 30, 32, 32, 32, 33, 34, 34, 36, 36, 36, 38, 38, 38, 39, 42, 42, 43, 43, 46, 47, 48, 50, 50, 51, 53, 55, 55, 56, 57, 58, 61, 62, 62, 63, 64, 65, 65, 65, 66, 124, 124, 124, 124, 139, 140, 142, 144, 145, 145, 146, 146, 157, 160, 161, 163], "frequencies_at_zone_boundary_cm-1": {"q = (0, 1/2, 0)": [4, 4, 8, 8, 14, 14, 18, 18, 22, 22, 22, 22, 24, 24, 28, 28, 31, 31, 32, 32, 33, 33, 34, 34, 36, 36, 37, 37, 38, 38, 41, 41, 42, 42, 46, 46, 48, 48, 50, 50, 52, 52, 55, 55, 57, 57, 60, 60, 62, 62, 63, 63, 66, 66, 70, 70, 124, 124, 124, 124, 140, 140, 143, 143, 145, 145, 146, 146, 161, 161, 163, 163], "q = (0, 0, 1/2)": [11, 11, 15, 15, 18, 18, 21, 21, 24, 24, 26, 26, 27, 27, 30, 30, 31, 31, 33, 33, 36, 36, 37, 37, 40, 40, 41, 41, 41, 41, 44, 44, 45, 45, 48, 48, 49, 49, 50, 50, 52, 52, 54, 54, 56, 56, 57, 57, 59, 59, 60, 60, 62, 62, 64, 64, 122, 122, 123, 123, 141, 141, 142, 142, 149, 149, 150, 150, 158, 158, 161, 161], "q = (0, 1/2, 1/2)": [12, 12, 15, 15, 17, 17, 21, 21, 22, 22, 26, 26, 28, 28, 30, 30, 33, 33, 34, 34, 35, 35, 37, 37, 40, 40, 40, 40, 42, 42, 45, 45, 45, 45, 46, 46, 49, 49, 50, 50, 53, 53, 54, 54, 55, 55, 57, 57, 59, 59, 59, 59, 63, 63, 64, 64, 122, 122, 123, 123, 142, 142, 142, 142, 149, 149, 150, 150, 158, 158, 161, 161], "q = (1/2, 0, 0)": [13, 15, 15, 15, 16, 20, 20, 20, 23, 24, 24, 25, 27, 29, 29, 30, 30, 30, 32, 32, 34, 34, 35, 35, 36, 36, 36, 37, 40, 40, 40, 41, 43, 43, 44, 46, 46, 48, 50, 50, 51, 53, 54, 55, 56, 57, 58, 58, 60, 60, 63, 63, 65, 66, 66, 67, 123, 124, 125, 126, 141, 141, 143, 144, 145, 146, 147, 152, 158, 158, 159, 161], "q = (1/2, 1/2, 0)": [14, 14, 16, 16, 19, 19, 21, 21, 22, 22, 24, 24, 27, 27, 29, 29, 30, 30, 32, 32, 33, 33, 35, 35, 36, 36, 38, 38, 38, 38, 41, 41, 43, 43, 45, 45, 47, 47, 49, 49, 52, 52, 56, 56, 57, 57, 59, 59, 60, 60, 63, 63, 64, 64, 67, 67, 124, 124, 125, 125, 141, 141, 144, 144, 145, 145, 149, 149, 158, 158, 160, 160], "q = (1/2, 0, 1/2)": [17, 17, 22, 22, 23, 23, 25, 25, 27, 27, 27, 27, 29, 29, 30, 30, 31, 31, 33, 33, 34, 34, 35, 35, 40, 40, 40, 40, 41, 41, 43, 43, 44, 44, 47, 47, 48, 48, 51, 51, 52, 52, 54, 54, 55, 55, 57, 57, 59, 59, 61, 61, 62, 62, 63, 63, 122, 122, 123, 123, 144, 144, 144, 144, 148, 148, 149, 149, 158, 158, 160, 160], "q = (1/2, 1/2, 1/2)": [19, 19, 20, 20, 23, 23, 25, 25, 27, 27, 27, 27, 28, 28, 30, 30, 32, 32, 33, 33, 35, 35, 35, 35, 37, 37, 38, 38, 42, 42, 44, 44, 46, 46, 47, 47, 48, 48, 52, 52, 52, 52, 52, 52, 56, 56, 57, 57, 58, 58, 61, 61, 62, 62, 63, 63, 122, 122, 123, 123, 144, 144, 144, 144, 148, 148, 149, 149, 158, 158, 160, 160]}, "dispersion_cm-1": {"(ζ, 0, 0)": {"ζ = 0": [0, 0, 0, 4, 14, 14, 17, 20, 20, 20, 23, 24, 26, 28, 29, 29, 30, 30, 32, 32, 33, 33, 34, 35, 36, 36, 36, 38, 38, 38, 39, 41, 43, 43, 43, 46, 47, 48, 50, 50, 51, 55, 55, 55, 57, 58, 61, 61, 62, 62, 63, 64, 65, 65, 65, 66, 124, 124, 124, 124, 140, 142, 142, 144, 145, 146, 146, 151, 157, 160, 161, 163], "ζ = 1/4*": [8, 9, 13, 18, 18, 19, 19, 20, 22, 22, 23, 24, 24, 27, 27, 29, 29, 30, 31, 32, 33, 33, 34, 35, 35, 36, 37, 37, 38, 38, 40, 41, 43, 44, 45, 45, 47, 48, 49, 50, 52, 53, 55, 56, 57, 58, 60, 60, 60, 61, 63, 64, 65, 65, 67, 67, 124, 124, 124, 125, 142, 142, 142, 144, 144, 146, 146, 151, 158, 159, 160, 162], "ζ = 1/2": [13, 15, 15, 15, 16, 20, 20, 20, 23, 24, 24, 25, 27, 29, 29, 30, 30, 30, 32, 32, 34, 34, 35, 35, 36, 36, 36, 37, 40, 40, 40, 41, 43, 43, 44, 46, 46, 48, 50, 50, 51, 53, 54, 55, 56, 57, 58, 58, 60, 60, 63, 63, 65, 66, 66, 67, 123, 124, 125, 126, 141, 141, 143, 144, 145, 146, 147, 152, 158, 158, 159, 161]}, "(0, ζ, 0)": {"ζ = 0": [0, 0, 0, 5, 14, 14, 17, 18, 20, 20, 23, 24, 26, 28, 29, 29, 30, 30, 32, 32, 33, 33, 34, 34, 36, 36, 36, 38, 38, 38, 39, 41, 42, 43, 44, 46, 47, 48, 50, 50, 51, 53, 55, 55, 56, 57, 58, 61, 62, 63, 64, 65, 65, 65, 66, 72, 124, 124, 124, 124, 139, 140, 142, 144, 145, 145, 146, 146, 160, 161, 163, 163], "ζ = 1/4*": [3, 4, 5, 9, 12, 14, 16, 19, 21, 21, 22, 24, 25, 27, 28, 29, 30, 31, 32, 32, 33, 33, 34, 34, 35, 36, 37, 37, 37, 38, 41, 42, 42, 43, 43, 47, 47, 48, 50, 50, 52, 52, 54, 55, 57, 57, 58, 61, 62, 63, 63, 64, 65, 66, 68, 72, 124, 124, 124, 124, 139, 140, 142, 143, 145, 145, 146, 146, 160, 161, 163, 163], "ζ = 1/2": [4, 4, 8, 8, 14, 14, 18, 18, 22, 22, 22, 22, 24, 24, 28, 28, 31, 31, 32, 32, 33, 33, 34, 34, 36, 36, 37, 37, 38, 38, 41, 41, 42, 42, 46, 46, 48, 48, 50, 50, 52, 52, 55, 55, 57, 57, 60, 60, 62, 62, 63, 63, 66, 66, 70, 70, 124, 124, 124, 124, 140, 140, 143, 143, 145, 145, 146, 146, 161, 161, 163, 163]}, "(0, 0, ζ)": {"ζ = 0": [0, 0, 0, 4, 14, 14, 17, 19, 20, 20, 23, 24, 26, 29, 29, 29, 30, 31, 32, 32, 32, 33, 34, 35, 36, 36, 36, 38, 38, 38, 39, 41, 42, 43, 43, 46, 47, 48, 50, 51, 52, 55, 55, 55, 56, 57, 58, 61, 62, 62, 63, 64, 65, 65, 65, 66, 124, 124, 124, 124, 140, 140, 142, 144, 145, 146, 146, 152, 157, 161, 162, 163], "ζ = 1/4*": [4, 9, 12, 14, 15, 19, 20, 20, 21, 23, 25, 25, 28, 28, 28, 29, 30, 32, 33, 33, 34, 35, 35, 36, 36, 37, 38, 40, 40, 41, 41, 42, 43, 44, 45, 47, 48, 48, 49, 50, 52, 54, 54, 55, 56, 57, 59, 60, 60, 61, 62, 62, 63, 64, 65, 65, 123, 123, 123, 124, 140, 140, 143, 143, 146, 148, 148, 152, 157, 159, 161, 162], "ζ = 1/2": [11, 11, 15, 15, 18, 18, 21, 21, 24, 24, 26, 26, 27, 27, 30, 30, 31, 31, 33, 33, 36, 36, 37, 37, 40, 40, 41, 41, 41, 41, 44, 44, 45, 45, 48, 48, 49, 49, 50, 50, 52, 52, 54, 54, 56, 56, 57, 57, 59, 59, 60, 60, 62, 62, 64, 64, 122, 122, 123, 123, 141, 141, 142, 142, 149, 149, 150, 150, 158, 158, 161, 161]}}, "density_of_states": {"bin_width_cm-1": 10, "percent_of_modes": [1, 7, 15, 18, 14, 14, 9, 0, 0, 0, 0, 0, 6, 0, 10, 4, 2]}, "mean_frequency_cm-1": 63, "mean_frequency_by_element_cm-1": {"Cs": 38, "Tl": 80, "I": 65}, "debye_temperature_of_the_mean_frequency_K": 121, "widest_gap_cm-1": 50, "branch_groups": [{"branches": 56, "range_cm-1": [0, 72], "kinetic_energy_percent": {"I": 66, "Cs": 21, "Tl": 13}}, {"branches": 4, "range_cm-1": [122, 126], "kinetic_energy_percent": {"I": 100}}, {"branches": 12, "range_cm-1": [139, 163], "kinetic_energy_percent": {"I": 61, "Tl": 39}}], "zero_point_energy_meV_per_atom": 11.7, "vibrational_free_energy_meV_per_atom": {"50 K": 7, "100 K": -7, "200 K": -52, "298 K": -110, "600 K": -330, "1000 K": -682}, "vibrational_entropy_J_per_K_mol_atoms": {"50 K": 19.9, "100 K": 34.5, "200 K": 50.9, "298 K": 60.7, "600 K": 78.0, "1000 K": 90.7}, "isochoric_heat_capacity_J_per_K_mol_atoms": {"50 K": 18.8, "100 K": 22.7, "200 K": 24.3, "298 K": 24.7, "600 K": 24.9, "1000 K": 24.9}, "isochoric_specific_heat_at_298_K_J_per_g_K": 0.175, "mean_on_site_force_constant_N_per_m": {"Cs": 13, "Tl": 118, "I": 46}, "rms_displacement_along_one_axis_at_298_K_Å": null, "rms_displacement_along_one_axis_at_0_K_Å": null, "rms_displacement_by_axis_at_298_K_Å": null}, "structure": {"cell": {"a": 7.224, "b": 18.66, "c": 8.445, "beta": 104.43}, "sites": [["Cs", "4e", 0.1898, 0.1322, 0.2902], ["Tl", "4e", 0.1876, 0.6276, 0.7965], ["I", "4e", 0.209, 0.1564, 0.7931], ["I", "4e", 0.2758, 0.5459, 0.0857], ["I", "4e", 0.2768, 0.5441, 0.5521], ["I", "4e", 0.3492, 0.7367, 0.3635]], "relaxed_in": "r²SCAN+rVV10", "starting_structure": "a calculated one from the Materials Project"}, "ground_state": {"method": "r²SCAN+rVV10", "program": "dft", "energy_above_hull_meV_per_atom": 24, "magnetic_order": "none"}, "notes_on_the_results": {"notes": ["The mode of 4 cm⁻¹ at q = (0, 1/2, 0) is within the calculation's noise of zero, and so might be imaginary.", "The optical frequencies at Γ are without the shift of the longitudinal modes, which takes none above the highest.", "The zone's boundary is listed only where a wave doubles the cell. The softest mode there has 64% of its kinetic energy on I, 24% on Tl and 12% on Cs. I moves furthest.", "A mode at Γ or on the zone's boundary is too soft, beside the calculation's noise, to be sure of its frequency or that it's real, so the displacements are unsettled and may be far off, and the sums at 50 to 200 K are less sure than the rest.", "The remaining notes are on the crystal's structure and ground state.", "The ground state's band edges weren't searched for again with spin–orbit coupling, so its gap with that may be too wide."]}, "run_times": {"this_property": ["r²SCAN+rVV10 single point, 163 runs: from 45 s (24 atoms, 48 k-points) to 4.0 min (48 atoms, 24 k-points) on 16 vCPUs, summing to 6.8 h.", "r²SCAN DFPT permittivity and Born charges with their ground state (24 atoms, 20 k-points, further k-points of its own for the field's response): 10 s on one H100 GPU.", "phonopy, phonon spectrum and thermal properties from given force constants (24 atoms): 4 s on 4 vCPUs (AMD EPYC).", "phonopy, phonon density of states from given force constants (24 atoms): 2 s on 4 vCPUs (AMD EPYC).", "phonopy, phonon dispersion from given force constants (24 atoms): 1 s on 4 vCPUs (AMD EPYC).", "Together these used 108 vCPU-hours and 10 s of an H100."]}}